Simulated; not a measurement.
{"formula": "SrCu3Ga2", "space_group": "Cmcm", "property": "orbital make-up of the electronic states", "method": {"name": "r²SCAN, with Löwdin's projections of the states", "program": "our DFT code", "known_error": "In our tests on 61 crystals, our DFT code and VASP agreed within 0.05 eV on a centre and 1 point on a share nine times in ten, but another choice of orbitals often changes a share by 10 to 60% of itself, and typically moves a centre by 0.1 eV, or by 0.3 for an early metal's d and 0.7 for a metal's p."}, "notes": ["Our DFT code projects the states on free atoms' orbitals, made orthogonal by Löwdin's method, and our own script averages over energy, so counts and shares are approximate.", "A shell's centre is the mean energy of the middle 80% of its filled states, over all its element's atoms, and its marks are the means around their 10% and 90% points. Its count includes its share of the bonds, so a formally empty shell has one too.", "Energies are from the Fermi level, and states are counted down to −12 eV, or −17 for Ga 4s and Ga 4p. A shell may have gaps between its marks, so its centre is a mean and needn't be a level. Weight in a distant band can pull a mark far out, and the centre too.", "Densities of states are of both spins, and are converged to about 5%, except beside narrow peaks and in dips. Those at the Fermi level are averaged over about 0.1 eV, so beside a steep edge they take in its tail.", "The rest of the states lies in shells that aren't named, such as most elements' outer s, or in no orbital, as between the atoms. Most metals' empty p shells aren't projected on, so their neighbours' counts and shares take in part of that weight.", "The empty d shell of Sr is projected on for the shares, and not for the counts.", "The d shell of Sr is wide enough to take in part of the neighbours' states, so its weight at the Fermi level can be too high."], "structure": {"cell": {"a": 10.036, "b": 8.065, "c": 5.205}, "sites": [["Sr", "4c", 0, 0.1802, 0.25], ["Cu", "4c", 0, 0.575, 0.25], ["Cu", "8g", 0.1931, 0.7708, 0.25], ["Ga", "8e", 0.2923, 0, 0]], "relaxed_in": "r²SCAN", "starting_structure": "a calculated one from the Alexandria database"}, "values": {"filled_shells": {"Cu 3d": {"electrons_per_atom": 9.7, "centre_eV": -3.27, "lower_mark_eV": -4.1, "upper_mark_eV": -2.4}, "Ga 4s": {"electrons_per_atom": 1.2, "centre_eV": -6.98, "lower_mark_eV": -9.7, "upper_mark_eV": -1.9}, "Ga 4p": {"electrons_per_atom": 2.9, "centre_eV": -3.26, "lower_mark_eV": -7.2, "upper_mark_eV": -0.5}}, "states_at_the_fermi_level_per_eV_per_atom": 0.42, "mean_states_per_eV_per_atom_in_ranges_from_the_fermi_level": {"−1.5 to 0 eV": 0.36, "−0.3 to 0 eV": 0.4, "0 to 0.3 eV": 0.4, "0 to 1.5 eV": 0.31}, "shares_at_the_fermi_level_percent": {"Ga 4p": 36, "Sr 4d": 27, "Cu 3d": 13, "Ga 4s": 4, "the rest": 20}, "states_at_the_fermi_level_per_eV_per_atom_of_its_element": {"Sr 4d": 0.69, "Cu 3d": 0.11, "Ga 4s": 0.049, "Ga 4p": 0.45}}, "ground_state": {"method": "r²SCAN", "program": "our DFT code", "energy_above_hull_meV_per_atom": 43, "magnetic_order": "none"}, "notes_on_the_results": {"notes": ["Within 1.5 eV of the Fermi level the density of states, per eV and atom and averaged over about 0.1 eV, is highest (0.47) at −1.05 eV. Within 1.5 eV of the Fermi level it is lowest (0.20) at the upper end of that range."]}, "run_times": {"this_property": ["Our DFT code, r²SCAN single point with density of states, 2 runs (12 atoms, 252 k-points, 1,573-point k-mesh for the density of states): 23 to 31 s each on 16 vCPUs (AMD EPYC).", "Of these, the runs added for the analysis of the shells (methods run: r²SCAN) used 6.1 vCPU-minutes.", "Of these, the runs added for the analysis of the Fermi level (methods run: r²SCAN) used 8.3 vCPU-minutes.", "A calculation may also rest on runs that weren't added for it."]}}